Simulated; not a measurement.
{"formula": "C11H8BrHgI2N3O", "space_group": "C2/m", "property": "Bader charges", "method": {"name": "r²SCAN+rVV10, with Bader's analysis of the density", "program": "our DFT code", "known_error": "In our tests on over 100 crystals, our DFT code's and VASP's mean charges of an element differed by 0.01 e in the median, and by about 0.3 e at most, in perchlorates, where our DFT code's match a calculation with all the electrons."}, "notes": ["Sites are numbered by element in the order of the structure's list, and are given only where an element's atoms differ by 0.05 e or more.", "A Bader charge is not an oxidation state: in a salt it's usually smaller, and in an alloy it also counts how the atoms share the space.", "Our own script averages the atoms' charges, and gives any maximum of the density on a bond between two like atoms of a non-metal or metalloid to those atoms.", "The values leave out spin–orbit coupling.", "The remaining notes are on the crystal's structure and ground state.", "In a crystal of molecules, the gap in r²SCAN+rVV10 was typically 35 to 45% narrower than by G₀W₀ in our tests."], "structure": {"cell": {"a": 13.508, "b": 6.651, "c": 17.488, "beta": 102.15}, "sites": [["Hg", "4i", 0.158, 0, 0.4497], ["C", "4i", 0.1389, 0, 0.8618], ["C", "4i", 0.148, 0, 0.9424], ["C", "4i", 0.1977, 0, 0.2642], ["C", "4i", 0.1976, 0, 0.1207], ["C", "4i", 0.2234, 0, 0.8279], ["C", "4i", 0.245, 0, 0.9905], ["C", "4i", 0.2521, 0, 0.205], ["C", "4i", 0.3186, 0, 0.8771], ["C", "4i", 0.3308, 0, 0.9575], ["C", "4i", 0.3468, 0, 0.3552], ["C", "4i", 0.4003, 0, 0.2953], ["O", "4i", 0.1052, 0, 0.102], ["N", "4i", 0.2463, 0, 0.3392], ["N", "4i", 0.2636, 0, 0.0718], ["N", "4i", 0.3534, 0, 0.221], ["H", "4i", 0.0636, 0, 0.8248], ["H", "4i", 0.0814, 0, 0.9673], ["H", "4i", 0.1156, 0, 0.2512], ["H", "4i", 0.2156, 0, 0.7649], ["H", "4i", 0.3374, 0, 0.1002], ["H", "4i", 0.3855, 0, 0.4163], ["H", "4i", 0.4056, 0, 0.9951], ["H", "4i", 0.4824, 0, 0.3085], ["I", "4i", 0.0331, 0, 0.6273], ["I", "4i", 0.3165, 0, 0.5723], ["Br", "4i", 0.4368, 0, 0.8343]], "relaxed_in": "r²SCAN+rVV10", "starting_structure": "a measured one from the Crystallography Open Database"}, "values": {"mean_charges_e": {"Hg": 0.54, "C": 0.38, "O": -1.21, "N": -1.31, "H": 0.14, "I": -0.29, "Br": -0.09}, "charges_of_unlike_sites_e": {"C1": -0.02, "C2": 0.0, "C3": 0.55, "C4": 1.57, "C5": -0.01, "C6": 0.41, "C7": 0.56, "C8": -0.12, "C9": 0.03, "C10": 0.56, "C11": 0.62, "N1": -1.31, "N2": -1.33, "N3": -1.28, "H1": 0.07, "H2": 0.14, "H3": 0.12, "H4": 0.05, "H5": 0.47, "H6": 0.1, "H7": 0.07, "H8": 0.09}, "mean_basin_volumes_Å3": {"Hg": 25.2, "C": 9.6, "O": 18.5, "N": 14.2, "H": 6.4, "I": 48.1, "Br": 38.7}}, "ground_state": {"method": "r²SCAN+rVV10", "program": "our DFT code", "energy_above_hull_meV_per_atom": 264, "magnetic_order": "none"}, "run_times": {"this_property": ["Our DFT code, r²SCAN+rVV10 single point with Bader charges (54 atoms, 60 k-points): 61 s on 16 vCPUs (Intel Xeon)."]}}